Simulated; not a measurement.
{"formula": "InAl2Sb3", "space_group": "Cc", "property": "point defect", "of": {"defect": "interstitial H"}, "method": {"name": "HSE06 supercell at one k-point, with the atoms held where r²SCAN+rVV10 left them after a search in PBEsol, and corrected for its size", "program": "VASP 6.6.1, with our DFT code for the band gap and the permittivities, and pydefect 0.10.1 for the correction", "known_error": "Hydrogen's levels were 0.09 eV from measured ones on average in eight semiconductors."}, "notes": ["Charges from +1 to −1 were calculated, in a supercell of 48 atoms whose images lie 11.7 Å apart. There, at one mean-value k-point, away from Γ, VASP relaxed eleven defect structures with PBEsol, and then, with r²SCAN+rVV10, the best at each charge that the defect held. A relaxation stops, often at its first step in the second functional, once it is predicted to gain under 4 meV more in the first or 8 meV in the second, and that gain is counted. One that runs out of steps may have up to 50 meV left. The size correction (after Kumagai and Oba) uses a static permittivity of 12.8 to 12.9 by axis.", "Only its likeliest places were calculated, so a lower one may have been missed. Only the nearest neighbours are listed, so longer bonds may be left out.", "The remaining notes are on the crystal's structure and ground state.", "The gap in r²SCAN+rVV10 is typically 20 to 30% too narrow, by our tests.", "With spin–orbit coupling a gap in r²SCAN+rVV10 is usually too narrow, so it needn't be nearer the real one than the gap without."], "values": {"host_band_gap_eV": 1.62, "stable_charges": [1, -1], "transition_levels": [{"charges": "+1/-1", "above_valence_band_eV": 0.69, "below_conduction_band_eV": 0.93}]}, "structure": {"cell": {"a": 7.675, "b": 13.308, "c": 7.675, "beta": 109.31}, "sites": [["In", "4a", 0, 0.0856, 0], ["Al", "4a", 0.0003, 0.253, 0.5006], ["Al", "4a", 0.0006, 0.4171, 1.0001], ["Sb", "4a", 0.1111, 0.4177, 0.3686], ["Sb", "4a", 0.1311, 0.2583, 0.8701], ["Sb", "4a", 0.1344, 0.0909, 0.3869]], "relaxed_in": "r²SCAN+rVV10", "starting_structure": "a calculated one from the Alexandria database"}, "ground_state": {"method": "r²SCAN+rVV10", "program": "our DFT code", "energy_above_hull_meV_per_atom": 1, "magnetic_order": "none"}, "notes_on_the_results": {"notes": ["VASP then ran HSE06 on three of the defect's structures and on the perfect cell, with the atoms held. Those are the states that were stable in r²SCAN or might become so, and the hybrid hasn't tested any other charge. The valence-band top is the perfect cell's highest level, moved by r²SCAN's step from its k-point to the true top, and the gap of 1.6 eV is HSE06's by our DFT code. These values leave out spin–orbit coupling, which narrows the ground state's gap by 0.21 eV.", "As the Fermi level rises through the gap, the defect's charge goes from +1 to −1. (+1/−1) lies 0.69 eV above the valence-band top and 0.93 eV below the conduction-band bottom. It takes more than one electron at once (negative U), and there the charge 0 lies 0.50 eV higher.", "Counting from the valence-band top, the study from r²SCAN+rVV10's energies, in the same gap, has (+1/−1) at 0.54 eV.", "At a charge of +1, it has 1 Sb at 1.77 Å and 1 In at 2.03 Å. At a charge of −1, it has 2 Al at 1.79 to 1.88 Å, and 2 Al atoms have moved 0.6 to 0.7 Å towards it."]}, "run_times": {"this_property": ["Our DFT code, r²SCAN single point, 2 runs (12 atoms): 11 s (3×3×3 k-mesh) and 29 s (5×5×5 k-mesh) on 4 vCPUs (AMD EPYC).", "Our DFT code, r²SCAN single point with band energies (12 atoms, 3×3×3 k-mesh, bands at 72 k-points): 20 s on 16 vCPUs (AMD EPYC).", "Our DFT code, r²SCAN single point with band energies, 3 runs (12 atoms): from 13 s (3×3×3 k-mesh, bands at 8 k-points) to 20 s (4×4×4 k-mesh, bands at 4 k-points) on 4 vCPUs (AMD EPYC), summing to 53 s.", "Our DFT code, HSE06 single point with band energies (12 atoms, 36 k-points, bands at 2 k-points): 2.5 min on 16 vCPUs (AMD EPYC).", "Our DFT code, r²SCAN DFPT Γ-point phonons, permittivity and Born charges with their ground state (12 atoms, 4×4×4 k-mesh, 6×6×6 k-mesh for the density and further k-points of its own for the field's response): 7.3 min on 16 vCPUs (AMD EPYC).", "pydefect, finite-size charge corrections, 13 runs: 2 to 4 s each on 4 vCPUs (AMD EPYC), summing to 39 s.", "Its runs, timed or not, include those on the perfect crystal, and the semilocal search for the defect's structures."]}}